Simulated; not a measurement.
{"formula": "MnO2", "space_group": "P4_2/mnm", "property": "lattice thermal conductivity", "of": {"temperature_K": 600}, "method": {"name": "the phonons' Boltzmann equation with three-phonon, four-phonon and isotope scattering but none by spins, and wave-like tunnelling between branches, on forces from r²SCAN+U", "program": "The DFT code, phono3py 4.13 and FourPhonon 1.3, with our own scripts for the force constants and the isotopes' scattering", "known_error": "In our test of r²SCAN near 300 K on 44 crystals that are bonded in three dimensions, it lay typically 13% above single crystals' measured values and 50% above polycrystals', and one in ten was off by a factor of 2. None of those was a metal or a magnet, or held hydrogen. Our tests used an earlier version of our scripts."}, "notes": ["The conductivity is a mean over directions, for the perfect lattice as it is at 0 K, whether or not that survives to this temperature.", "The force constants were fitted to the forces in 108 randomly displaced supercells, with Born charges found by perturbation theory with PBEsol+U, on the crystal as relaxed in that, with a U of 3.9 eV on Mn.", "The forces are those of the antiferromagnetic state that was calculated, at 0 K. Heat that the spins carry is left out, and so is their scattering of phonons. That scattering would lower the lattice's part, above all where the spins are disordered. In our test at 300 K, MnF₂, MnO and MnTe, and NiO and Fe₂O₃ with a U, came out at 0.7 to 1.4 times their measured conductivities, but Cr₂O₃ at 3.4 times.", "The strongest bonds set the cubic forces' share, which says little of a loosely held atom.", "The carriers' medians are weighted by the heat that each mode carries, and that of the free path needn't be the product of the other two. These medians follow whichever modes still carry the heat, so more scattering can raise them.", "Branches are counted from the lowest at each wavevector.", "The phonons' mesh has 2,057 wavevectors, and a listed mode's share of the heat is that of all its equivalent wavevectors together. The modes nearest Γ also stand for the longer waves that the mesh misses, so their shares, and those of the lowest frequencies, depend on the mesh.", "Tunnelling between branches is in the conductivity, and is left out of the shares of the heat and of the medians.", "The grains' walls are taken to scatter every phonon. The values by axis within one grain include tunnelling.", "The heat capacity and the diffusivity too are the vibrations' alone.", "Wavevectors q are in the reciprocal axes of the conventional cell.", "The remaining notes are on the crystal's structure and ground state.", "In our tests on oxides, the gap in r²SCAN with a U missed measured ones by 0.5 eV on average, and was about as often too wide as too narrow.", "r²SCAN+U can choose the wrong magnetic order, or give one to a crystal that really has none."], "values": {"conductivity_W_per_m_K": 26, "conductivity_by_axis_W_per_m_K": {"a": 19, "b": 19, "c": 38}, "isotopically_pure_conductivity_W_per_m_K": 26, "conductivity_in_100_nm_grains_W_per_m_K": 18, "conductivity_by_axis_within_one_100_nm_grain_W_per_m_K": {"a": 14, "b": 14, "c": 27}, "frequency_below_which_heat_is_carried_in_100_nm_grains_cm-1": {"50%": 192, "90%": 370}, "percent_of_heat_by_the_lowest_three_branches_in_100_nm_grains": 58, "lattice_thermal_diffusivity_mm2_per_s": 6.4, "isochoric_heat_capacity_MJ_per_m3_K": 4.03, "heat_carriers": {"median_free_path_nm": 25, "median_speed_km_per_s": 4.8, "median_lifetime_ps": 4.5, "percent_of_heat_capacity_that_carries_half_the_heat": 2.6}, "frequency_below_which_heat_is_carried_cm-1": {"50%": 160, "90%": 342}, "percent_of_heat_by_frequency_cm-1": {"0 to 50": 9, "50 to 100": 21, "100 to 150": 17, "150 to 200": 17, "200 to 250": 12, "250 to 300": 9, "300 to 350": 6, "350 to 400": 4, "400 to 450": 2, "over 450": 4}, "percent_of_heat_by_branch": {"1": 31, "2": 18, "3": 18, "4": 12, "5": 5, "6": 2, "7 to 18": 13}, "modes_that_carry_the_most_heat": [{"branch": 3, "at": "q = (0, 0, 1/17)", "equivalent_wavevectors": 2, "frequency_cm-1": 68, "speed_km_per_s": 9.9, "lifetime_ps": 66, "percent_of_heat": 3.5}, {"branch": 3, "at": "q = (1/11, 0, 1/17)", "equivalent_wavevectors": 8, "frequency_cm-1": 90, "speed_km_per_s": 9.3, "lifetime_ps": 17, "percent_of_heat": 2.7}, {"branch": 1, "at": "q = (1/11, 0, 0)", "equivalent_wavevectors": 4, "frequency_cm-1": 38, "speed_km_per_s": 5.5, "lifetime_ps": 60, "percent_of_heat": 1.9}, {"branch": 1, "at": "q = (1/11, 0, 1/17)", "equivalent_wavevectors": 8, "frequency_cm-1": 47, "speed_km_per_s": 4.8, "lifetime_ps": 45, "percent_of_heat": 1.9}, {"branch": 3, "at": "q = (1/11, 0, 0)", "equivalent_wavevectors": 4, "frequency_cm-1": 52, "speed_km_per_s": 7.5, "lifetime_ps": 26, "percent_of_heat": 1.6}, {"branch": 1, "at": "q = (1/11, 1/11, 1/17)", "equivalent_wavevectors": 8, "frequency_cm-1": 45, "speed_km_per_s": 5.0, "lifetime_ps": 27, "percent_of_heat": 1.2}, {"branch": 1, "at": "q = (0, 0, 1/17)", "equivalent_wavevectors": 2, "frequency_cm-1": 37, "speed_km_per_s": 5.5, "lifetime_ps": 72, "percent_of_heat": 1.1}, {"branch": 2, "at": "q = (0, 0, 1/17)", "equivalent_wavevectors": 2, "frequency_cm-1": 37, "speed_km_per_s": 5.5, "lifetime_ps": 72, "percent_of_heat": 1.1}], "heat_capacity_weighted_anharmonic_linewidth_percent_of_frequency": 1.5, "cubic_forces_at_classical_thermal_displacements_percent_of_harmonic": 17, "four_phonon_percent_of_heat_carrying_phonons_scattering": 8, "tunnelling_percent_of_conductivity": 1}, "structure": {"cell": {"a": 4.387, "c": 2.879}, "sites": [["Mn", "2a", 0, 0, 0], ["O", "4f", 0.3052, 0.3052, 0]], "relaxed_in": "r²SCAN+U (U = 1.7 eV on Mn)", "starting_structure": "a calculated one from the Materials Project"}, "ground_state": {"method": "r²SCAN+U", "program": "dft", "energy_above_hull_meV_per_atom": 0, "magnetic_order": "antiferromagnetic"}, "notes_on_the_results": {"notes": ["The Born charges and ε∞ were averaged over the lattice's symmetry, which moved the charges by up to 2% of the largest one.", "The isotopes' scattering is by Tamura's formula, with each atom's density of modes from our own sum over 55,555 wavevectors, in place of phono3py's widths.", "The conductivity would be 10% higher without four-phonon scattering, and 3% lower in the relaxation-time approximation.", "Our own correction for the longest sound waves, which phono3py's mesh samples poorly, gives 8% of the conductivity.", "By the fitted force constants, the lowest optical mode at Γ is 124 cm⁻¹, moving the atoms mostly perpendicular to c, with 100% of its kinetic energy on O; and the lowest mode of the waves that double the cell, at M, is 156 cm⁻¹, moving the atoms mostly perpendicular to c, with 74% of its kinetic energy on Mn and 26% on O. A mode can be low because its atoms are heavy, so these shares needn't show which atom is held most loosely.", "A separate calculation of its harmonic spectrum, by frozen waves, found no imaginary mode at its own wavevectors.", "The remaining notes are on the crystal's structure and ground state.", "The crystal's relaxation began in space group Pnnm with 6 atoms in the primitive cell, and ended within 0.03 Å of the higher symmetry of space group P4_2/mnm."]}, "run_times": {"this_property": ["Drawing of randomly displaced supercells: 1 s on 4 vCPUs (AMD EPYC).", "r²SCAN+U single point, 72 runs (spin-polarised): from 9 s (24 atoms, 32 k-points) to 27 s (30 atoms, 4×4×4 k-mesh) on 16 vCPUs (AMD EPYC), summing to 16 min.", "r²SCAN+U single point, 40 runs (spin-polarised): from 21 s (18 atoms, 36 k-points) to 30 s (24 atoms, 3×3×3 k-mesh) on 4 vCPUs (AMD EPYC), summing to 17 min.", "PBEsol+U single point, 13 runs (6 atoms, spin-polarised): from 4 s (90 k-points, light settings) to 18 s (720 k-points) on 4 vCPUs (AMD EPYC), summing to 1.8 min.", "PBEsol+U search for the lowest filling of the orbitals, 2 runs (6 atoms, 54 k-points, spin-polarised, light settings): 3 s each on 4 vCPUs (AMD EPYC).", "PBEsol+U relaxation (6 atoms, 320 k-points, spin-polarised, 11 steps): 36 s on 4 vCPUs (AMD EPYC).", "PBEsol+U relaxation (6 atoms, 648 k-points, spin-polarised, 8 steps): 17 s on 16 vCPUs (AMD EPYC).", "PBEsol+U single point with band energies (6 atoms, 648 k-points, bands at 569 k-points, spin-polarised): 9 s on 16 vCPUs (AMD EPYC).", "PBEsol+U single point with band energies, 2 runs (6 atoms, 648 k-points, bands at 5 k-points, spin-polarised): 14 to 15 s each on 4 vCPUs (AMD EPYC).", "PBEsol+U DFPT permittivity and Born charges with their ground state (6 atoms, 648 k-points, 2,352-point k-mesh for the density and further k-points of its own for the field's response, spin-polarised): 89 s on 16 vCPUs (AMD EPYC).", "phono3py and FourPhonon, phonon Boltzmann transport with three-phonon scattering and randomly sampled four-phonon processes, after a fit of force constants to given forces (6 atoms, 2,057 three-phonon q-points): 3.6 min on 16 vCPUs (AMD EPYC).", "Together these used 7.0 vCPU-hours."]}}